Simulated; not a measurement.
{"formula": "Mg2ZnSeS2", "space_group": "Cmc2_1", "property": "point defect", "of": {"defect": "interstitial H"}, "method": {"name": "HSE06 supercell at one k-point, with the atoms held where r²SCAN left them after a search in PBEsol, and corrected for its size", "program": "VASP 6.6.1, with our DFT code for the band gap and the permittivities, and pydefect 0.10.1 for the correction", "known_error": "Hydrogen's levels were 0.09 eV from measured ones on average in eight semiconductors, though in wide gaps it came out deep where a shallow state is also seen."}, "notes": ["Charges from +1 to −1 were calculated, in a supercell of 48 atoms whose images lie 9.6 Å apart. There, at one mean-value k-point, away from Γ, VASP relaxed eleven defect structures with PBEsol, and then, with r²SCAN, the best at each charge that the defect held. A relaxation stops, often at its first step in the second functional, once it is predicted to gain under 4 meV more in the first or 8 meV in the second, and that gain is counted. One that runs out of steps may have up to 50 meV left. The size correction (after Kumagai and Oba) uses a static permittivity of 7.0 to 7.6 by axis.", "Only its likeliest places were calculated, so a lower one may have been missed. Only the nearest neighbours are listed, so longer bonds may be left out.", "The remaining notes are on the crystal's structure and ground state.", "The gap in r²SCAN is typically 20 to 30% too narrow, by our tests."], "caution": "Some of these results are doubtful; see the notes after them.", "values": {"host_band_gap_eV": 3.81, "stable_charges": [1, -1], "transition_levels": [{"charges": "+1/-1", "above_valence_band_eV": 2.27, "below_conduction_band_eV": 1.54}]}, "structure": {"cell": {"a": 11.991, "b": 6.971, "c": 6.532}, "sites": [["Mg", "8b", 0.1706, 0.1625, 0], ["Zn", "4a", 0, 0.3251, 0.4845], ["Se", "4a", 0, 0.3421, 0.8607], ["S", "8b", 0.163, 0.1692, 0.3759]], "relaxed_in": "r²SCAN", "starting_structure": "a calculated one from the Alexandria database"}, "ground_state": {"method": "r²SCAN", "program": "our DFT code", "energy_above_hull_meV_per_atom": 36, "magnetic_order": "none"}, "notes_on_the_results": {"notes": ["VASP then ran HSE06 on three of the defect's structures and on the perfect cell, with the atoms held. Those are the states that were stable in r²SCAN or might become so, and the hybrid hasn't tested any other charge. The valence-band top is the perfect cell's highest level, moved by r²SCAN's step from its k-point to the true top, and the gap of 3.8 eV is HSE06's by our DFT code.", "As the Fermi level rises through the gap, the defect's charge goes from +1 to −1. (+1/−1) lies 2.27 eV above the valence-band top and 1.54 eV below the conduction-band bottom. It takes more than one electron at once (negative U), and there the charge 0 lies 0.76 eV higher.", "Counting from the valence-band top, the study from r²SCAN's energies, in the same gap, has (+1/−1) at 2.20 eV.", "At a charge of +1, it has 1 S at 1.36 Å, and one Zn atom has moved 0.8 Å away from it. At a charge of −1, it has 1 Zn at 1.66 Å and 2 Mg at 2.08 Å, and one Zn atom has moved 0.9 Å towards it.", "HSE06 often makes so wide a gap too narrow, by a few tenths of an eV or, in the widest, by over 2 eV, so levels may lie further from one edge or both than is given, and one just inside the true gap may be missed."]}, "run_times": {"this_property": ["Our DFT code, r²SCAN single point (12 atoms, 36 k-points): 14 s on 4 vCPUs (Intel Xeon Platinum 8259CL).", "Our DFT code, HSE06 single point (12 atoms, 3×3×3 k-mesh): 29 s on 16 vCPUs (AMD EPYC).", "Our DFT code, r²SCAN single point with band energies (12 atoms, 105 k-points, bands at 4 k-points): 11 s on 4 vCPUs (Intel Xeon 6975P-C).", "Our DFT code, r²SCAN DFPT Γ-point phonons, permittivity and Born charges with their ground state (12 atoms, 36 k-points, further k-points of its own for the field's response): 39 s on 16 vCPUs (AMD EPYC).", "pydefect, finite-size charge corrections, 13 runs: 2 to 3 s each on 4 vCPUs, summing to 27 s.", "Its runs, timed or not, include those on the perfect crystal, and the semilocal search for the defect's structures."]}}